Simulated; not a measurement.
{"formula": "NiAl2Se4", "space_group": "R-3m", "property": "electric field gradients and quadrupole couplings", "method": {"name": "r²SCAN+rVV10", "program": "our DFT code", "known_error": "In our tests on 74 crystals, none a known magnet or with a U, 83 quadrupole couplings lay typically 10% from the measured ones, but small ones can be far off, and in four salts with nearly degenerate d orbitals Fe's Mössbauer splittings were mostly 1.6 to 3 times too large."}, "notes": ["The gradients are for atoms at rest. Vzz is the tensor's principal value of largest size. A coupling is the size of eQVzz/h, for the isotope's tabulated quadrupole moment Q (Stone, IAEA, INDC(NDS)-0833, 2021). A site's number counts its element's sites in the structure's order.", "The gradient at Ni is less sure than the known error says. In our repeats of gradients over 0.3 × 10²¹ V/m² that passed our other checks, our DFT code's and VASP's sizes differed by over a quarter at 17 of 48 sites of Ni and 12 of 44 of Ir, against 4% of all others.", "The gradients are those of the magnetic state, whose order, uneven filling of the orbitals or slight distortion can give a site a gradient or an asymmetry that the structure's symmetry forbids. Where it makes a site's atoms differ, the largest is given. An NQR line leaves out the hyperfine field of that order, which would split it.", "The remaining notes are on the crystal's structure and ground state.", "Without a U, the gap in r²SCAN+rVV10 of a compound with moments on an open d shell can be several times too narrow.", "r²SCAN+rVV10 can choose the wrong magnetic order, or give one to a crystal that really has none."], "caution": "The crystal's structure or ground state is in some doubt; see the notes after the results.", "structure": {"cell": {"a": 3.778, "c": 38.196}, "sites": [["Ni", "3a", 0, 0, 0], ["Al", "6c", 0, 0, 0.2395], ["Se", "6c", 0, 0, 0.1226], ["Se", "6c", 0, 0, 0.3001]], "relaxed_in": "r²SCAN+rVV10", "starting_structure": "a calculated one from the Alexandria database"}, "values": {"sites": {"Ni": {"Vzz_1e21_V_per_m2": 1.15, "asymmetry": 0.1, "isotope": "61Ni", "quadrupole_coupling_size_MHz": 4.52, "highest_NQR_line_MHz": 2.26}, "Al": {"Vzz_1e21_V_per_m2": -2.32, "asymmetry": 0.02, "Vzz_axis": "along c (towards a neighbouring Se)", "isotope": "27Al", "quadrupole_coupling_size_MHz": 8.23, "highest_NQR_line_MHz": 2.47}, "Se1": {"Vzz_1e21_V_per_m2": -10.7, "asymmetry": 0.02}, "Se2": {"Vzz_1e21_V_per_m2": 13.5, "asymmetry": 0.08}}}, "ground_state": {"method": "r²SCAN+rVV10", "program": "our DFT code", "energy_above_hull_meV_per_atom": 9, "magnetic_order": "antiferromagnetic"}, "notes_on_the_results": {"notes": ["Among the atoms of Al, Vzz lies along 2 different directions.", "By Löwdin's projections, Al's p orbital along the axis of Vzz holds 0.59 electrons, and the two across it 0.53 each on average. These counts move charge from anions to cations, so they compare only between sites with like neighbours, and to about 0.03 electron. In our tests an imbalance of under 0.2 electron followed the gradient poorly.", "The remaining notes are on the crystal's structure and ground state.", "A non-collinear magnetic order, of which none was calculated, is likely to be lower.", "In its magnetic order, a distortion strains the crystal by up to 0.3% and shifts atoms by up to 0.03 Å, which is averaged out in the structure that is given."]}, "run_times": {"this_property": ["Our DFT code, r²SCAN+rVV10 single point with electric field gradients (28 atoms, 75 k-points, spin-polarised): 92 s on 16 vCPUs (AMD EPYC).", "Our DFT code, r²SCAN+rVV10 single point (28 atoms, 75 k-points, spin-polarised): 2.2 min on 16 vCPUs (AMD EPYC).", "Together these used 59 vCPU-minutes."]}}